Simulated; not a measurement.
{"formula": "LaSiBO5", "space_group": "P3_121", "property": "spin–orbit splittings at the band edges", "method": {"name": "r²SCAN with spin–orbit coupling", "program": "dft", "known_error": "In our tests on 11 semiconductors with no atom heavier than tellurium, r²SCAN's split-off energies were typically 5% under the measured ones (in Carrier and Wei, arXiv:cond-mat/0403409), while its gaps are usually too narrow, and its spin splittings have had only one test against measurement (Sakano et al., arXiv:1205.3005)."}, "notes": ["The bands, and so the gap, were made self-consistent with spin–orbit coupling, with no atom moved.", "Coordinates of k are in the reciprocal axes of the conventional cell.", "The remaining notes are on the crystal's structure and ground state.", "The gap in r²SCAN is typically 20 to 30% too narrow, by our tests."], "structure": {"cell": {"a": 6.839, "c": 6.797}, "sites": [["La", "3a", 0.3981, 0, "1/3"], ["Si", "3b", 0.4165, 0, "5/6"], ["B", "3a", 0.8917, 0, "1/3"], ["O", "3b", 0.9607, 0, "5/6"], ["O", "6c", 0.1371, 0.6042, 0.3308], ["O", "6c", 0.1526, 0.3434, 0.0289]], "relaxed_in": "r²SCAN", "starting_structure": "a measured one from the Crystallography Open Database"}, "values": {"r²SCAN_gap_without_the_coupling_eV": 5.02, "r²SCAN_gap_with_the_coupling_eV": 4.97, "valence_top_at": "near k = (0.01, 0, 0)", "conduction_bottom_at": "near k = (0.38, 0, 0.33)", "valence_spin_splitting_meV": 0, "valence_spin_splitting_coefficient_α_eV_Å": "under 0.05", "conduction_spin_splitting_meV": 14}, "ground_state": {"method": "r²SCAN", "program": "dft", "energy_above_hull_meV_per_atom": 0, "magnetic_order": "none"}, "notes_on_the_results": {"notes": ["Without the coupling, neither edge is a threefold level that lies clear of the other bands, so no split-off energy is given.", "Spins at the valence edge: the band's two branches lie within 1 meV of each other. Near Γ they have no splitting that is linear in k, or one with a coefficient under 0.05 eV Å.", "Spins at the conduction edge: the band's two branches lie 14 meV apart. The edge is a valley away from the k-points at which time reversal makes them meet, so it has no Rashba coefficient. Of such points the band comes nearest to the edge at L, 6.2 meV higher, near which its branches part by 2αk, with α of 0.05 eV Å roughly along [2 1 1] and next to nothing across it.", "The remaining notes are on the crystal's structure and ground state.", "The crystal's relaxation began in space group P3_1 with 24 atoms in the primitive cell, and ended within 0.03 Å of the higher symmetry of space group P3_121."]}, "run_times": {"this_property": ["r²SCAN+SOC single point with band energies (24 atoms, 4×4×4 k-mesh, with a search for the band edges): 9.0 min on 16 vCPUs (AMD EPYC)."]}}